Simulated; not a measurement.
{"formula": "Tl2AgMnCl6", "space_group": "I4/m", "property": "plasma frequency and Fermi velocity", "method": {"name": "r²SCAN+U+rVV10 (U = 1.7 eV on Mn)", "program": "The DFT code and BoltzTraP2 26.3.1", "known_error": "In our tests on 28 metals, its plasma frequencies missed the measured ones by 13% in the median and were mostly too high, most of all in the magnets Fe and FeSn, at 1.7 and 2.6 times the measured."}, "notes": ["BoltzTraP2 interpolated the bands from 3430 irreducible k-points. The sums over the Fermi surface are at 300 K, without spin–orbit coupling. The plasma frequency is Drude's, unscreened. All electrons are taken to have one mean free path λ, which isn't calculated. Correlations that make electrons heavier are left out.", "These figures depend on the U, and this method can leave a real Mott insulator metallic.", "These are the figures of the magnetic order that is given, and can change much with that order.", "The remaining notes are on the crystal's structure and ground state.", "r²SCAN+U+rVV10 can choose the wrong magnetic order, or give one to a crystal that really has none."], "caution": "The crystal's structure or ground state is in some doubt; see the notes after the results.", "values": {"plasma_frequency_eV": 1.85, "rms_fermi_velocity_1e5_m_per_s": 5.08, "resistivity_times_mean_free_path_1e-16_ohm_m2": 79.0, "lowest_plasma_frequency_eV": 1.77, "highest_plasma_frequency_eV": 1.88, "resistivity_times_mean_free_path_along_best_axis_1e-16_ohm_m2": 75.8, "resistivity_times_mean_free_path_along_worst_axis_1e-16_ohm_m2": 86.5, "spin_polarisation_of_current_percent": 100}, "structure": {"cell": {"a": 6.991, "c": 10.145}, "sites": [["Tl", "4d", 0, 0.5, 0.25], ["Ag", "2a", 0, 0, 0], ["Mn", "2b", 0, 0, 0.5], ["Cl", "4e", 0, 0, 0.2614], ["Cl", "8h", 0.2196, 0.2931, 0]], "relaxed_in": "r²SCAN+U+rVV10 (U = 1.7 eV on Mn)", "starting_structure": "a calculated one from the Alexandria database"}, "ground_state": {"method": "r²SCAN+U+rVV10", "program": "dft", "energy_above_hull_meV_per_atom": 11, "magnetic_order": "ferromagnetic"}, "notes_on_the_results": {"notes": ["The plasma frequency is 1.88 eV in the ab plane and 1.77 along c, with a root mean square of 1.85.", "The resistivity times λ is 75.8 × 10⁻¹⁶ Ω m² in the ab plane and 86.5 along c, with a harmonic mean of 79.0.", "The mean plasma frequency is 1.85 eV for the majority spin and 0.00 eV for the minority spin, which add in squares. In these sums the two spins have 0.13 and 0.00 states per eV and atom. With one relaxation time, the current's spin polarisation is 100%, in favour of the majority spin.", "The remaining notes are on the crystal's structure and ground state.", "The crystal's relaxation began in space group P-1 with 10 atoms in the primitive cell, and ended within 0.03 Å of the higher symmetry of space group I4/m.", "The crystal comes out as a metal with its U, which suits insulators: a U favours moments, and an order of charges or orbitals that would open a gap can be missed."]}, "run_times": {"this_property": ["r²SCAN+U+rVV10 single point with band energies, 12 runs (10 atoms, 392 k-points, spin-polarised): from 33 s (bands at 549 k-points) to 3.3 min (bands at 686 k-points) on 16 vCPUs, summing to 16 min.", "BoltzTraP2, band interpolation and Boltzmann transport, 3 runs (10 atoms, 2 bands): from 3 s (172 irreducible k-points) to 6 s (1,099 irreducible k-points) on 4 vCPUs (Intel Xeon), summing to 12 s.", "BoltzTraP2, band interpolation and Boltzmann transport (10 atoms, 2 bands, 3,430 irreducible k-points): 50 s on 32 vCPUs (AMD EPYC).", "Together these used 4.8 vCPU-hours."]}}